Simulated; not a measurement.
{"formula": "Nb4CoP", "space_group": "P4/mcc", "property": "surface energy and work function", "of": {"face": "(0 0 1)", "termination": "half a plane of CoP, with 4 Nb at 1.25 Å beneath it as cut"}, "method": {"name": "r²SCAN on a slab", "program": "dft", "known_error": "In our r²SCAN tests, work functions were 0.2 eV too low on average and up to 0.7 (37 faces of 16 crystals), and five elements' mean surface energies within 21% of measurement; compounds' are untested."}, "notes": ["The slab has no spin, so any moment that Co would take up at the face is left out.", "The surface stress is rough: in our test on one face of a metal, it went from 0.8 to 1.9 N/m with the mesh and the thickness.", "The cut leaves half of one plane on each side, and a face that ends in a whole plane can have very different values.", "The slab is bare and stoichiometric. A learned potential (PET-OMat) chose its cut and starting positions, from which r²SCAN relaxed it. A reconstruction may have been missed, and no other thickness was tried.", "The remaining notes are on the crystal's structure and ground state.", "r²SCAN puts the magnetic metals Cr, Fe and Co too low in energy beside many of their compounds, so one that has been made can seem unstable, most of all where that element is among its competing phases."], "structure": {"cell": {"a": 6.122, "c": 4.998}, "sites": [["Nb", "8m", 0.1576, 0.3339, 0], ["Co", "2a", 0, 0, 0.25], ["P", "2c", 0.5, 0.5, 0.25]], "relaxed_in": "r²SCAN", "starting_structure": "a measured one from the Crystallography Open Database", "slab": {"atoms": 72, "thickness_A": 15.0, "surface_cell": {"a": 6.12, "b": 12.24, "gamma": 90.0}}}, "values": {"surface_energy_J_per_m2": 2.43, "work_function_eV": 4.22, "tensile_surface_stress_averaged_over_directions_N_per_m": 1.9, "outer_atoms_move_out_from_slab_middle_A": {"Co": -0.11, "P": -0.14}}, "ground_state": {"method": "r²SCAN", "program": "dft", "energy_above_hull_meV_per_atom": 74, "magnetic_order": "none"}, "notes_on_the_results": {"notes": ["The cut breaks 32.0 Nb–Nb (2.93 to 3.22 Å), 10.7 Nb–Co (2.58 Å), 10.7 Nb–P (2.64 Å), 2.7 Co–Co (2.50 Å) and 2.7 P–P (2.50 Å) bonds per nm², for the two new faces together.", "Another cut of this face gives 2.44 J/m², as the mean of its two sides."]}, "run_times": {"this_property": ["The learned potential PET-OMat, first guess at the structure, which DFT may not use (12 atoms): 8 s on 4 vCPUs (Intel Xeon).", "The learned potential PET-OMat, screening and relaxations of candidate slabs, 3 runs (at most 112 atoms): from 38 s (1 face) to 1.9 min (13 faces) on 16 vCPUs (Intel Xeon), summing to 3.2 min.", "r²SCAN relaxation in a fixed cell, 5 runs (cell with vacuum): from 23 s (36 atoms, 36 k-points, 5 steps) to 2.0 min (72 atoms, 18 k-points, 7 steps) on 16 vCPUs, summing to 6.5 min.", "r²SCAN single point, 9 runs: from 18 s (12 atoms, 1,053 k-points) to 3.6 min (72 atoms, 45 k-points, cell with vacuum) on 16 vCPUs, summing to 8.2 min.", "Together these used 4.8 vCPU-hours.", "These runs were for 5 cuts of its faces together."]}}